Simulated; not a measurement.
{"formula": "Ag6InBi", "space_group": "P-6m2", "property": "plasma frequency and Fermi velocity", "method": {"name": "r²SCAN", "program": "The DFT code and BoltzTraP2 26.3.1", "known_error": "In our tests on 28 metals, its plasma frequencies missed the measured ones by 13% in the median and were mostly too high, most of all in the magnets Fe and FeSn, at 1.7 and 2.6 times the measured."}, "notes": ["BoltzTraP2 interpolated the bands from 270 irreducible k-points. The sums over the Fermi surface are at 300 K, without spin–orbit coupling. The plasma frequency is Drude's, unscreened. All electrons are taken to have one mean free path λ, which isn't calculated. Correlations that make electrons heavier are left out."], "values": {"plasma_frequency_eV": 5.55, "rms_fermi_velocity_1e5_m_per_s": 9.01, "resistivity_times_mean_free_path_1e-16_ohm_m2": 15.6, "lowest_plasma_frequency_eV": 5.45, "highest_plasma_frequency_eV": 5.77, "resistivity_times_mean_free_path_along_best_axis_1e-16_ohm_m2": 13.9, "resistivity_times_mean_free_path_along_worst_axis_1e-16_ohm_m2": 16.6}, "structure": {"cell": {"a": 6.12, "c": 4.812}, "sites": [["Ag", "3j", 0.5095, 0.4905, 0], ["Ag", "3k", 0.8322, 0.1678, 0.5], ["In", "1a", 0, 0, 0], ["Bi", "1d", "1/3", "2/3", 0.5]], "relaxed_in": "r²SCAN", "starting_structure": "a calculated one from the Alexandria database"}, "ground_state": {"method": "r²SCAN", "program": "dft", "energy_above_hull_meV_per_atom": 58, "magnetic_order": "none"}, "notes_on_the_results": {"notes": ["The plasma frequency is 5.45 eV in the ab plane and 5.77 along c, with a root mean square of 5.55. On their own k-mesh, these sums have 0.28 states per eV and atom at the Fermi level.", "The resistivity times λ is 16.6 × 10⁻¹⁶ Ω m² in the ab plane and 13.9 along c, with a harmonic mean of 15.6."]}, "run_times": {"this_property": ["r²SCAN single point with band energies, 2 runs (8 atoms, 392 k-points): 14 s (bands at 60 k-points) and 21 s (bands at 128 k-points) on 4 vCPUs (AMD EPYC).", "r²SCAN single point with band energies, 3 runs (8 atoms, 392 k-points): from 19 s (bands at 270 k-points) to 29 s (bands at 320 k-points) on 16 vCPUs (Intel Xeon), summing to 73 s.", "BoltzTraP2, band interpolation and Boltzmann transport, 3 runs (8 atoms, 5 bands): from 10 s (128 irreducible k-points) to 11 s (60 irreducible k-points) on 4 vCPUs (Intel Xeon), summing to 31 s.", "Together these used 24 vCPU-minutes."]}}